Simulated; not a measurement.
{"formula": "Cr2Ni5Rh5", "space_group": "C2/m", "property": "orbital make-up of the electronic states", "method": {"name": "r²SCAN, with Löwdin's projections of the states", "program": "our DFT code", "known_error": "In our tests on 61 crystals, our DFT code and VASP agreed within 0.05 eV on a centre and 1 point on a share nine times in ten, but another choice of orbitals often changes a share by 10 to 60% of itself, and typically moves a centre by 0.1 eV, or by 0.3 for an early metal's d and 0.7 for a metal's p."}, "notes": ["Our DFT code projects the states on free atoms' orbitals, made orthogonal by Löwdin's method, and our own script averages over energy, so counts and shares are approximate.", "A shell's centre is the mean energy of the middle 80% of its filled states, over all its element's atoms, and its marks are the means around their 10% and 90% points. Its count includes its share of the bonds, so a formally empty shell has one too.", "Energies are from the Fermi level, and states are counted down to −12 eV, or −17 for Cr 3d. A shell may have gaps between its marks, so its centre is a mean and needn't be a level. Weight in a distant band can pull a mark far out, and the centre too.", "Densities of states are of both spins, and are converged to about 5%, except beside narrow peaks and in dips. Those at the Fermi level are averaged over about 0.1 eV, so beside a steep edge they take in its tail.", "The rest of the states lies in shells that aren't named, such as most elements' outer s, or in no orbital, as between the atoms. Most metals' empty p shells aren't projected on, so their neighbours' counts and shares take in part of that weight.", "The remaining notes are on the crystal's structure and ground state.", "r²SCAN puts the magnetic metals Cr, Fe and Co too low in energy beside many of their compounds, so one that has been made can seem unstable, most of all where that element is among its competing phases.", "r²SCAN can give a metal moments that are too large, or that the real one lacks, and can choose the wrong order."], "caution": "The crystal's structure or ground state is in some doubt; see the notes after the results.", "structure": {"cell": {"a": 11.17, "b": 3.661, "c": 8.188, "beta": 117.12}, "sites": [["Cr", "4i", 0.3418, 0, 0.0054], ["Ni", "2a", 0, 0, 0], ["Ni", "4i", 0.0826, 0, 0.7486], ["Ni", "4i", 0.1647, 0, 0.4993], ["Rh", "2d", 0, 0.5, 0.5], ["Rh", "4i", 0.2503, 0, 0.2432], ["Rh", "4i", 0.4171, 0, 0.7504]], "relaxed_in": "r²SCAN", "starting_structure": "a calculated one from the Alexandria database"}, "values": {"filled_shells": {"Cr 3d": {"electrons_per_atom": 4.9, "centre_eV": -2.49, "lower_mark_eV": -4.8, "upper_mark_eV": -0.6}, "Ni 3d": {"electrons_per_atom": 8.8, "centre_eV": -2.11, "lower_mark_eV": -4.2, "upper_mark_eV": -0.6}, "Rh 4d": {"electrons_per_atom": 8.3, "centre_eV": -3.16, "lower_mark_eV": -5.2, "upper_mark_eV": -0.8}}, "states_at_the_fermi_level_per_eV_per_atom": 1.0, "mean_states_per_eV_per_atom_in_ranges_from_the_fermi_level": {"−1.5 to 0 eV": 1.51, "−0.3 to 0 eV": 1.07, "0 to 0.3 eV": 1.04, "0 to 1.5 eV": 0.87}, "shares_at_the_fermi_level_percent": {"Ni 3d": 42, "Rh 4d": 37, "Cr 3d": 14, "the rest": 8}, "states_at_the_fermi_level_per_eV_per_atom_of_its_element": {"Cr 3d": 0.83, "Ni 3d": 1.01, "Rh 4d": 0.88}}, "ground_state": {"method": "r²SCAN", "program": "our DFT code", "energy_above_hull_meV_per_atom": 86, "magnetic_order": "ferrimagnetic"}, "notes_on_the_results": {"notes": ["Within 1.5 eV of the Fermi level the density of states, per eV and atom and averaged over about 0.1 eV, is highest (2.07) at the lower end of that range. Within 1.5 eV of the Fermi level it is lowest (0.50) at the upper end of that range.", "The remaining notes are on the crystal's structure and ground state.", "The ground state leaves out spin–orbit coupling, which is strong on Rh, and can change or remove the moments, and with them the order and any gap."]}, "run_times": {"this_property": ["Our DFT code, r²SCAN single point with density of states (12 atoms, 11×11×11 k-mesh, 20×20×20 k-mesh for the density of states, spin-polarised): 21 min on 16 vCPUs (Intel Xeon)."]}}